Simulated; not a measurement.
{"formula": "Rb2PtCl6", "space_group": "Fm-3m", "property": "point defect", "of": {"defect": "interstitial Cl"}, "method": {"name": "r²SCAN+rVV10 supercell at one k-point, searched from several starting structures in PBEsol, corrected for its size, and set against HSE06's band edges", "program": "VASP 6.6.1, with our DFT code for the band edges and the permittivity, and pydefect 0.10.1 for the correction"}, "notes": ["Charges from +1 to −1 were calculated, in a supercell of 54 atoms whose images lie 12.0 Å apart. There, at one mean-value k-point, away from Γ, VASP relaxed nine defect structures with PBEsol, and then, with r²SCAN+rVV10, the best at each charge that the defect held. A relaxation stops, often at its first step in the second functional, once it is predicted to gain under 4 meV more in the first or 8 meV in the second, and that gain is counted. One that runs out of steps may have up to 50 meV left. The size correction (after Kumagai and Oba) uses a static permittivity of 5.4.", "Cl₂ is taken as no richer than at 1000 K and 1 bar, and all else is at 0 K.", "Each charge's spin was chosen at a k-point that splits degenerate levels, and in PBEsol unless another came close there, so a higher one may be the true one. Only its likeliest places were calculated, so a lower one may have been missed. Only the nearest neighbours are listed, so longer bonds may be left out. In such a compound of Pt, HSE06's gap may be too wide as well as too narrow, and the levels' depths err with it. The edges' error also passes into the formation energies of charged states, and of those with a shallow or localised carrier.", "The remaining notes are on the crystal's structure and ground state.", "In our tests on compounds of Rh, Ir, Pd, Pt or Au with oxygen or a halogen, the gap in r²SCAN+rVV10 was typically 30 to 50% narrower than HSE06's, which may itself be too wide.", "With spin–orbit coupling a gap in r²SCAN+rVV10 is usually too narrow, so it needn't be nearer the real one than the gap without."], "structure": {"cell": {"a": 9.824}, "sites": [["Rb", "8c", 0.25, 0.25, 0.25], ["Pt", "4a", 0, 0, 0], ["Cl", "24e", 0.2374, 0, 0]], "relaxed_in": "r²SCAN+rVV10", "starting_structure": "a measured one from the Crystallography Open Database"}, "values": {"host_band_gap_eV": 3.15, "stable_charges": [1, -1], "transition_levels": [{"charges": "+1/-1", "above_valence_band_eV": 1.64, "below_conduction_band_eV": 1.52}], "formation_energy_with_fermi_level_at_valence_band_top_eV": {"+1": 0.92, "0": 2.86, "-1": 4.19}, "formation_energy_with_fermi_level_in_mid_gap_eV": 2.5, "growth_for_these_energies": {"favours_the_defect": "most", "chemical_potentials_from_elements_at_0_K_eV": {"Cl": -1.2}, "in_equilibrium_with": ["Cl₂ gas at 1000 K and 1 bar"]}, "opposite_growth": {"chemical_potentials_from_elements_at_0_K_eV": {"Cl": -1.22}, "in_equilibrium_with": ["elemental Pt", "solid RbCl from the Materials Project"], "adds_to_formation_energy_eV": 0.02}, "capture_of_a_carrier": {"charge_before": 0, "captures": "electron", "zero_phonon_line_eV": 1.83, "relaxation_energy_eV": 2.04, "mean_phonon_energy_meV": null, "huang_rhys_factor": null, "classical_barrier_to_nonradiative_capture_eV": null, "emission_peak_if_radiative_eV": null, "emission_width_at_300_K_eV": null}}, "ground_state": {"method": "r²SCAN+rVV10", "program": "our DFT code", "energy_above_hull_meV_per_atom": 0, "magnetic_order": "none"}, "notes_on_the_results": {"notes": ["Aligned by the mean electrostatic potential, HSE06's valence-band top lies 0.74 eV below r²SCAN+rVV10's, and its conduction-band bottom 0.41 eV above r²SCAN+rVV10's, whose gap is 2.01 eV with the supercell's settings. These values leave out spin–orbit coupling, which narrows the ground state's gap by 0.14 eV. Unless it is said below, a deep level stays put while those edges move, so its depth changes by that edge's shift.", "The level (+1/−1) takes more than one electron at once (negative U), and there the charge 0 lies 0.31 eV higher.", "At a charge of −1, it has 6 Cl at 2.74 Å. At a charge of +1, it has 2 Cl at 2.23 to 2.27 Å.", "From its element at 0 K, whatever else that would form, it costs 1.20 eV less.", "At a charge of 0 the defect can capture an electron from the conduction-band bottom, which frees 1.83 eV. The atoms then rearrange, by 44.2 amu^½ Å in mass-weighted distance, and give 2.04 eV to phonons, which is more than that, so it gives off no light. Of that relaxation, 0.39 eV is the correction for the cell's size, mostly for the ions' polarisation beyond it. The motion and its forces are only those within the cell. An atom moves by 1.5 Å or more, so that distance is too long if a like site lies nearer. By the forces that set off that motion, the phonons' mean energy is 8 meV, and so the Huang–Rhys factor is 242. The two states' parabolas cross 0.01 eV up, which is the classical barrier to capture without light. Any error in HSE06's gap passes into these energies. This capture is at the level (0/−1), 1.33 eV above the valence-band top and 1.83 eV below the conduction-band bottom. That isn't among the levels above, since the state at a charge of 0 misses being stable by 0.31 eV where it comes nearest. In that state, with one unpaired electron and 51% of the atoms' spin on one Cl, it has 4 Cl at 2.53 to 3.07 Å, and 2 Cl atoms have moved 0.8 Å away from it. One pair of parabolas doesn't describe so long a move, so the phonons' energy, the Huang–Rhys factor and the barrier can't be trusted. The electron is taken from its band's edge, though by this method it first traps itself in this crystal, by 0.26 eV, which would lower the zero-phonon line by as much. In our tests in GaN, this method's emission peaks were 0.15 to 0.9 eV too low."], "on_the_method": {"known_error": "This sort of defect wasn't checked systematically, but donors' levels deeper than 0.1 eV were 0.4 eV from measured ones on average, and anion vacancies' 0.6 eV; formation energies were 0.5 eV off for Schottky and Frenkel pairs, nearly all in halides, and a like calculation of neutral oxygen vacancies was 0.8 eV off."}}, "run_times": {"this_property": ["Our DFT code, r²SCAN single point, 2 runs (9 atoms): 5 s (4×4×4 k-mesh) and 9 s (6×6×6 k-mesh) on 4 vCPUs (AMD EPYC).", "Our DFT code, r²SCAN single point with band energies, 2 runs (9 atoms, 4×4×4 k-mesh): 6 s (bands at 3 k-points) and 9 s (bands at 20 k-points) on 4 vCPUs (AMD EPYC).", "Our DFT code, HSE06 single point (9 atoms, 4×4×4 k-mesh): 18 s on 16 vCPUs (AMD EPYC).", "Our DFT code, r²SCAN single point with band energies (9 atoms, 5×5×5 k-mesh, bands at 4 k-points): 9 s on 4 vCPUs (AMD EPYC).", "Our DFT code, r²SCAN DFPT Γ-point phonons, permittivity and Born charges with their ground state (9 atoms, 4×4×4 k-mesh, further k-points of its own for the field's response): 18 s on 16 vCPUs (AMD EPYC).", "pydefect, finite-size charge corrections, 11 runs: 2 to 4 s each on 4 vCPUs (Intel Xeon), summing to 27 s.", "Its runs, timed or not, include those on the perfect crystal, and any on an element, but not those behind its hull of competing phases."]}}